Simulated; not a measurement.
{"formula": "MgZnSe2", "space_group": "Pnma", "property": "spin–orbit splittings at the band edges", "method": {"name": "r²SCAN with spin–orbit coupling", "program": "dft", "known_error": "In our tests on 11 semiconductors with no atom heavier than tellurium, r²SCAN's split-off energies were typically 5% under the measured ones (in Carrier and Wei, arXiv:cond-mat/0403409), while its gaps are usually too narrow, and its spin splittings have had only one test against measurement (Sakano et al., arXiv:1205.3005)."}, "notes": ["The bands, and so the gap, were made self-consistent with spin–orbit coupling, with no atom moved.", "The crystal has an inversion, which with time reversal keeps every level twofold, so no band's spins are split.", "The remaining notes are on the crystal's structure and ground state.", "The gap in r²SCAN+rVV10 is typically 20 to 30% too narrow, by our tests."], "caution": "The crystal's structure or ground state is in some doubt; see the notes after the results.", "structure": {"cell": {"a": 10.282, "b": 4.124, "c": 10.606}, "sites": [["Mg", "4c", 0.0415, 0.25, 0.1271], ["Zn", "4c", 0.116, 0.25, 0.5494], ["Se", "4c", 0.3486, 0.25, 0.535], ["Se", "4c", 0.475, 0.25, 0.1433]], "relaxed_in": "r²SCAN+rVV10", "starting_structure": "a calculated one from the Alexandria database"}, "values": {"r²SCAN_gap_without_the_coupling_eV": 2.68, "r²SCAN_gap_with_the_coupling_eV": 2.62, "valence_top_at": "Γ", "conduction_bottom_at": "Γ", "valence_spin_splitting_meV": 0, "valence_spin_splitting_coefficient_α_eV_Å": 0, "conduction_spin_splitting_meV": 0, "conduction_spin_splitting_coefficient_α_eV_Å": 0}, "ground_state": {"method": "r²SCAN+rVV10", "program": "dft", "energy_above_hull_meV_per_atom": 148, "magnetic_order": "none"}, "notes_on_the_results": {"notes": ["Without the coupling, neither edge is a threefold level that lies clear of the other bands, so no split-off energy is given.", "The remaining notes are on the crystal's structure and ground state.", "Another structure of this formula, one from Alexandria in space group Pna2_1, lies 124 meV per atom below the crystal."]}, "run_times": {"this_property": ["r²SCAN single point, 2 runs (16 atoms): 12 s (24 k-points) and 24 s (90 k-points) on 4 vCPUs (AMD EPYC).", "r²SCAN single point with band energies (16 atoms, 24 k-points, bands at 62 k-points): 13 s on 16 vCPUs (AMD EPYC).", "r²SCAN single point with band energies (16 atoms, 24 k-points, bands at 4 k-points): 15 s on 4 vCPUs (AMD EPYC).", "r²SCAN+SOC single point with band energies (16 atoms, 24 k-points, with a search for the band edges over many further k-points): 24 s on 16 vCPUs (AMD EPYC).", "Together these used 13 vCPU-minutes."]}}